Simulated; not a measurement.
{"formula": "GeAsTe3", "space_group": "P2_1/m", "property": "relaxed structure and formation energy", "method": {"name": "r²SCAN+rVV10", "program": "dft", "known_error": "On compounds with a large volume per atom in our tests, it missed measured formation enthalpies by 0.06 eV per atom and volumes by 1.7% on average. Its competing phases and elements may have used any of our builds. Put on one zero, their energies agreed within 0.13 meV per atom in nine of ten, but about one magnetic run in fifty ended in another state."}, "notes": ["A learned potential took the relaxation's first steps, and DFT finished it. No distortion of lower symmetry was looked for, except any that an order of spins or orbitals brings, so the crystal may be unstable against one.", "The values with spin–orbit coupling rest on a further run, with no atom moved. All the others leave it out.", "The hull is built from a list of measured and predicted phases of these elements, in the same method. Most of those were relaxed by a learned potential and then loosely by DFT, which in a few left the potential's cell as it was.", "The states at the Fermi level are averaged over about 0.1 eV.", "A label such as Te1 counts that element's sites, in the structure's order.", "The formation energy is relative to diamond Ge, grey As and trigonal Te."], "structure": {"cell": {"a": 7.128, "b": 3.934, "c": 10.529, "beta": 103.98}, "sites": [["Ge", "2e", 0.2267, 0.25, 0.0036], ["As", "2e", 0.3803, 0.25, 0.3507], ["Te", "2e", 0.5157, 0.25, 0.8295], ["Te", "2e", 0.7468, 0.25, 0.495], ["Te", "2e", 0.9672, 0.25, 0.1656]], "relaxed_in": "r²SCAN+rVV10", "before_relaxation": {"source": "a calculated one from the Alexandria database", "space_group": "P2_1/m", "cell": {"a": 7.231, "b": 3.983, "c": 10.632, "beta": 104.19}, "sites": [["Ge", "2e", 0.2262, 0.25, 0.0048], ["As", "2e", 0.3779, 0.25, 0.3492], ["Te", "2e", 0.5142, 0.25, 0.8304], ["Te", "2e", 0.7436, 0.25, 0.4969], ["Te", "2e", 0.9678, 0.25, 0.1668]]}}, "values": {"formation_energy_eV_per_atom": 0.021, "energy_above_hull_meV_per_atom": 52, "cohesive_energy_eV_per_atom": 2.91, "band_gap_eV": 0.0, "states_at_fermi_level_per_eV_per_atom": 0.35, "unenhanced_sommerfeld_coefficient_mJ_per_K2_per_mol_of_atoms": 0.82, "density_g_per_cm3": 6.15, "volume_Å3_per_atom": 28.65, "magnetic_order": "none", "formation_energy_with_spin_orbit_eV_per_atom": 0.023, "band_gap_with_spin_orbit_eV": 0.0, "states_at_fermi_level_with_spin_orbit_per_eV_per_atom": 0.37, "dimensions_of_bonding": 3, "is_polar": false, "nearest_neighbours_Å": {"As–Te": 2.69, "Ge–Te": 2.79}, "neighbours": {"Ge": "6 Te at 2.79 to 3.07 Å [GeTe₆ octahedron, uneven bonds, angles 83 to 95°]", "As": "6 Te at 2.69 to 3.11 Å", "Te1": "2 As at 2.95 Å and 3 Ge (2 at 2.96 and 1 at 3.07 Å)", "Te2": "3 As (1 at 2.69 and 2 at 2.84 Å)", "Te3": "3 Ge (2 at 2.79 and 1 at 2.80 Å) and 1 As at 3.11 Å"}, "shortest_distances_of_other_pairs_Å": {"Ge–Ge": 3.77}, "lowest_mixture_of_other_formulas": [{"formula": "Te", "share_of_atoms": 0.5}, {"formula": "GeAs2", "space_group": "Pbam", "share_of_atoms": 0.3, "formation_energy_eV_per_atom": -0.059, "structure_is_from": "the Materials Project"}, {"formula": "GeTe", "space_group": "R-3m", "share_of_atoms": 0.2, "formation_energy_eV_per_atom": -0.069, "structure_is_from": "Alexandria"}], "energy_above_that_mixture_meV_per_atom": 52}, "notes_on_the_results": {"notes": ["Through its 2 As, Te1 shares an edge with 1 Te, and corners with 8 Te (Te–As–Te 84 to 175°). Through its 3 As, Te2 shares edges with 3 Te, and corners with 9 Te (Te–As–Te 88 to 176°). Through its 1 As, Te3 shares corners with 5 Te (Te–As–Te 87 to 176°). That count leaves out Ge.", "Another structure of this formula, one built by analogy with a form of SnGeTe₃, in space group P-31m, whose strongest bonds, judged by their lengths, form layers, lies 37 meV per atom below the crystal. That structure has a formation energy of −0.016 eV per atom and 30.5 Å³ per atom, and is listed with 10 atoms in its primitive cell. On its own mesh of k-points, that structure's gap is 0.4 eV in r²SCAN+rVV10 (a full calculation, which looks between those k-points, may find it up to 1 eV narrower, or closed).", "No moments survive from a start with parallel spins."]}, "run_times": {"relaxation_and_ground_state": ["The learned potential PET-MAD, first guess at the structure, which DFT may not use (10 atoms): 13 s on 4 vCPUs (AMD EPYC).", "r²SCAN+rVV10 single point, 2 runs (10 atoms): 12 s (120 k-points, light settings) and 14 s (36 k-points, spin-polarised) on 4 vCPUs (AMD EPYC).", "r²SCAN+rVV10 single point (10 atoms, 120 k-points, spin-polarised, light settings): 8 s on 16 vCPUs (AMD EPYC).", "r²SCAN+rVV10 relaxation, 2 runs (10 atoms): 21 s (336 k-points, 5 steps) and 22 s (140 k-points, 10 steps) on 16 vCPUs (AMD EPYC).", "r²SCAN+rVV10 single point with band energies (10 atoms, 150 k-points, bands at 246 k-points): 15 s on 16 vCPUs (AMD EPYC).", "r²SCAN+rVV10 single point with density of states (10 atoms, 60 k-points, 480-point k-mesh for the density of states): 11 s on 16 vCPUs (AMD EPYC).", "r²SCAN+rVV10+SOC single point with density of states (10 atoms, 60 k-points, 480-point k-mesh for the density of states): 31 s on 16 vCPUs (AMD EPYC).", "Together these used 31 vCPU-minutes."]}}